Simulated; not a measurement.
{"series": "Cl between two crystals of C54 TiSi2(001)", "what_changes": "its amount", "about": "These values are gathered from the members' own records, and the series may have further members that aren't given here. A pair of members is compared in the methods that have both. The methods disagree on it if two put it in opposite orders, each by more than any stated margin, and it's otherwise too close to tell if one is within that margin. Signs are counted likewise. A percentage is null where the mean size is within the margin. Agreement between methods doesn't show that they're right.", "quantities": [{"quantity": "the specific resistance at 300 K, in fΩ m²", "methods_and_checks": ["Landauer transmission at zero bias between perfect leads, by plane-wave DFT, with every method on one structure. The value is 1/G − (1/G₁ + 1/G₂)/2, where G₁ and G₂ are the ballistic conductances of the two leads alone. A join with foreign atoms is in the lowest form that was found with the conductors' faces free to rearrange, and not as a process would leave it. Leads of one conductor are aligned or twinned, so their clean join has no ordinary grain boundary and little or no resistance, whereas two conductors' has its own. Its values can differ twofold between nearly tied forms, or between repeats. This method missed its lab check. On sharp joins of 27 pairs of elemental metals, the main method differed from the resistances measured in cold, mostly sputtered multilayers by a factor of 1.8 on average, with 16 too high, and several off by over threefold. A magnet counted by a quarter of the sum of its two spins' resistances. Without the 4 pairs that mix most in those samples the mean factor was 1.6. Where two pairs' measurements differ by over 75%, it ordered them rightly 83% of the time. Through a layer of h-BN it was many orders of magnitude under the one measurement, whose transferred sheet may not have been in clean contact. We found no usable measurement for a conducting liner, a residue or a compound's join."], "members": [{"member": "about 3 Cl atoms per nm²", "note": "It has 3.4 per nm². From the bottom up, the repeat's layers of atoms around the Cl are 6 Si + 3 Ti / 5 Si + 2 Ti + 1 Cl / 5 Si + 3 Ti + 1 Cl / 6 Si + 3 Ti, with 2.2, 2.2 and 2.2 Å between their mean heights. The plane there that the fewest bonds between the leads' atoms cross has 72% as many as in the lower crystal, counting a bond as fading from 2.62 to 2.93 Å. Other forms, in r²SCAN: 2.16 (0.08 J/m² higher) and 2.05 (0.14 J/m² higher).", "r²SCAN": 2.04, "PBEsol": 2.05, "LAK": 2.02}, {"member": "about 7.5 Cl atoms per nm²", "note": "It has 6.8 per nm². From the bottom up, the repeat's layers of atoms around the Cl are 6 Si + 3 Ti / 4 Si + 1 Cl + 1 Ti (over 1.0 Å) / 3 Cl + 1 Ti / 6 Si + 3 Ti, with 2.1, 2.5 and 2.4 Å between their mean heights. The plane there that the fewest bonds between the leads' atoms cross has 3% as many as in the lower crystal, counting a bond as fading from 2.62 to 2.93 Å. Other forms, in r²SCAN: 4.07 (0.01 J/m² higher) and 4.83 (0.03 J/m² higher).", "r²SCAN": 12.7, "PBEsol": 11.3, "LAK": 13.9}, {"member": "about 12 Cl atoms per nm²", "note": "It has 11.9 per nm². From the bottom up, the repeat's layers of atoms around the Cl are 6 Si + 3 Ti / 3 Cl + 1 Ti / 1 Cl / 1 Cl / 2 Cl + 1 Ti / 1 Si / 7 Si + 2 Ti, with 2.3, 0.8, 1.6, 0.8, 0.9 and 1.5 Å between their mean heights. One plane there is crossed by no bond of under 2.93 Å between the leads' atoms. Other forms, in r²SCAN: 100 (0.02 J/m² higher) and 94.1 (0.06 J/m² higher).", "r²SCAN": 85.4, "PBEsol": 65.1, "LAK": 99.2}], "agreement": {"margin": 0.02, "all methods": {"on_each_member's_sign": {"agree": 3, "disagree": 0}, "on_each_pair's_order": {"agree": 3, "disagree": 0}}, "PBEsol against r²SCAN": {"on_each_member's_sign": {"agree": 3, "disagree": 0}, "on_each_pair's_order": {"agree": 3, "disagree": 0}, "mean_difference": -7.23, "mean_absolute_difference_as_percent_of_the_mean_size": 21.7, "mean_absolute_difference_in_changes_between_members_as_percent_of_their_mean_size": 24.4}, "LAK against r²SCAN": {"on_each_member's_sign": {"agree": 3, "disagree": 0}, "on_each_pair's_order": {"agree": 3, "disagree": 0}, "mean_difference": 4.99, "mean_absolute_difference_as_percent_of_the_mean_size": 15.0, "mean_absolute_difference_in_changes_between_members_as_percent_of_their_mean_size": 16.6}}}, {"quantity": "the least work of separation that was found, with the foreign atoms free to take either face, in J/m²", "methods_and_checks": ["Plane-wave DFT, at 0 K, with the other methods as single points. A join with foreign atoms is in the lowest form that was found with the conductors' faces free to rearrange, and not as a process would leave it. Leads of one conductor are aligned or twinned, so their clean join has no ordinary grain boundary and little or no resistance, whereas two conductors' has its own. Its values can differ twofold between nearly tied forms, or between repeats. The work of separation is the least that was found for a cut at the join, with the foreign atoms free to take any place on either face, so a fast crack may need more. The leads' atoms only relax after each such move, though that can rebuild a face. None comes from or goes to the bulk on parting, so the faces keep any vacancies of the join. Works of adhesion missed our lab check, on 12 similar pairs, nearly all with Cu. Clean cells at 0 K differed from the measurements, most of which were made hot, by 99% of their size on average (10 too high)."], "members": [{"member": "about 3 Cl atoms per nm²", "note": "It has 3.4 per nm². From the bottom up, the repeat's layers of atoms around the Cl are 6 Si + 3 Ti / 5 Si + 2 Ti + 1 Cl / 5 Si + 3 Ti + 1 Cl / 6 Si + 3 Ti, with 2.2, 2.2 and 2.2 Å between their mean heights. The plane there that the fewest bonds between the leads' atoms cross has 72% as many as in the lower crystal, counting a bond as fading from 2.62 to 2.93 Å. On parting, 6 Si of the leads moved by over 1 Å (up to 3.4), and the work includes whatever that rebuilding gains.", "r²SCAN": 1.88, "PBEsol": 2.43, "RPBE": 1.49}, {"member": "about 7.5 Cl atoms per nm²", "note": "It has 6.8 per nm². From the bottom up, the repeat's layers of atoms around the Cl are 6 Si + 3 Ti / 4 Si + 1 Cl + 1 Ti (over 1.0 Å) / 3 Cl + 1 Ti / 6 Si + 3 Ti, with 2.1, 2.5 and 2.4 Å between their mean heights. The plane there that the fewest bonds between the leads' atoms cross has 3% as many as in the lower crystal, counting a bond as fading from 2.62 to 2.93 Å. On parting, 1 Ti of the leads moved by over 1 Å (up to 1.9), and the work includes whatever that rebuilding gains.", "r²SCAN": 0.43, "PBEsol": 0.49}, {"member": "about 12 Cl atoms per nm²", "note": "It has 11.9 per nm². From the bottom up, the repeat's layers of atoms around the Cl are 6 Si + 3 Ti / 3 Cl + 1 Ti / 1 Cl / 1 Cl / 2 Cl + 1 Ti / 1 Si / 7 Si + 2 Ti, with 2.3, 0.8, 1.6, 0.8, 0.9 and 1.5 Å between their mean heights. One plane there is crossed by no bond of under 2.93 Å between the leads' atoms. A small or negative work, as in RPBE, is unsure, since these methods have no long-range dispersion and only r²SCAN relaxed the gap.", "r²SCAN": 0.24, "PBEsol": 0.24, "RPBE": 0.06}]}]}